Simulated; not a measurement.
{"material": "A free film of monoclinic (P2₁/c) HfO2 with (-111) faces, 6 layers of cations thick, at its crystal's own lattice, bare, doped with 1 × (1 Nb for Hf and 1 N for O) in the cell", "series": ["A free film of monoclinic (P2₁/c) HfO2 with (-111) faces, 6 layers of cations thick, at its crystal's own lattice, bare, doped with 1 × (a dopant's neutral group) in the cell. What changes is the dopant.", "A free film of a compound in the phase monoclinic (P2₁/c) with (-111) faces, 6 layers of cations thick, at its crystal's own lattice, bare, doped with 1 × (1 Nb for the host's cation and 1 N for O) in the cell. What changes is the compound.", "A free film of HfO2, 6 layers of cations thick, with 4 in each, at its crystal's own lattice, doped with 1 × (1 Nb for Hf and 1 N for O) in the cell. What changes is the phase and its face."], "method": "Plane-wave PAW DFT in VASP 6.6.1, with static nuclei and a 600 eV cutoff, on a neutral periodic film of Hf23NbO47N with 14 Å of vacuum and a dipole correction. It was cut from the crystal's r²SCAN+rVV10 structure (indexed on a cell of 5.087, 5.183 and 5.249 Å at 90.0°, 99.3° and 90.0°), with a face of 6.693 × 7.262 Å at 63.7°. Energies are on a 1×2 k-mesh that is shifted off Γ. Levels are on a 2×2 one with Γ, which can miss a band's edge, and so are HSE06's energies, as differences from r²SCAN+rVV10's. One-shot HSE06 is HSE06's energy and levels on r²SCAN+rVV10's orbitals, without self-consistency. There is no vibrational energy, substrate or electrode. The cell has 24 cation sites, 4 in each layer, so the dopants aren't dilute. At each depth the learned potential PET-MAD, with an electrostatic term of ours, searched their sites and surroundings, from the undoped film's r²SCAN+rVV10 structure. The dopants stay in the named layers of cations, or for an anion beside them, and anything that only balances their charge may lie about a layer further. The middle is only 2 layers under a face's, so it isn't the bulk. It is both central layers, which dopants may share, so the sign of the vacuum's step there can depend on which the search took. r²SCAN+rVV10 relaxed the lowest few, with every atom free and steps from PET-MAD, and the other functionals' values are single points on the lowest that keeps the phase, or failing that the lowest. For the solution energy the undoped film takes up 1 cation of monoclinic NbON and gives off 1 cation of monoclinic HfO2. By our own mark, a doped film keeps its phase if the bonds of the half of its cations that lie furthest from the dopants are, as vectors, within 0.16 Å of the undoped film's on average.", "known_errors": ["r²SCAN+rVV10's segregation energies, against 4 estimated from annealed surfaces (Y in ZrO2 and Al2O3, Ca in MgO and Mg in Al2O3): 143% off on average (our mark is 50%), and 3 are too large in size; 4 of 4 have the right sign. This missed our marks. Their trends across dopants, and the solution energies, are unchecked.", "The crystals' ionisation energies in HSE06, one-shot or self-consistent, against 9 from photoemission on oxides and GaN: 7% off on average (our mark is 10%), and 3 are too large in size; the changes between them are 71% off (mark 50%), and 24 of 27 go the right way. This missed our marks.", "A search with twice the effort, from another seed, found a lower form, by over 0.05 eV a cell, in 3 of 35 of the dopants' depths that keep their phase. The largest gain was 1.05 eV a cell, or 70% of their mean solution energy.", "In PBEsol, Quantum ESPRESSO's energies for each area differ from VASP's by 1.1% on average, in 82 of our bare films.", "On average over the 348 of our bare HfO2 films that had both, one-shot HSE06 differs from self-consistent HSE06 by 0.3% in the energy for each area, +0.05 eV (+0.6%) in the ionisation energy and +0.13 eV (+2.5%) in the gap.", "Another code, our DFT code, with its own PAW files, puts the polar, antipolar and tetragonal crystals' r²SCAN+rVV10 energies over the monoclinic's within 2.1 meV per cation of VASP's, and within 3.5%.", "A dopant's own empty level may be further off. One-shot gaps are wider than self-consistent ones by 10% in TiO2, 32% in CeO2, and within 5% of them in our other compounds that had both.", "A doped film often has several nearly tied forms, and which is lowest can change the vacuum's step by 1 eV, or as much as its whole size."], "thickness_at_the_crystal's_density_nm": 1.88, "segregation_energy_eV_per_Nb": {"about": "The film's energy with the dopants there, over that with them in its middle.", "in the top layer": {"r²SCAN+rVV10": -0.494, "r²SCAN": -0.499, "PBEsol": -0.48, "LDA": -0.491, "one-shot HSE06": -0.513, "methods_agree_on_the_sign": "yes"}, "in the second layer": {"r²SCAN+rVV10": -0.154, "r²SCAN": -0.156, "PBEsol": -0.161, "LDA": -0.185, "one-shot HSE06": -0.177, "methods_agree_on_the_sign": "yes"}}, "about_the_edges": "Against the vacuum beside each face. The film's own edges are its last filled and first empty levels, wherever in the film they lie.", "the_undoped_film's_own_edges_eV": {"r²SCAN+rVV10": {"top": {"ionisation_energy": 6.85, "electron_affinity": 2.66}, "bottom": {"ionisation_energy": 6.85, "electron_affinity": 2.66}, "gap": 4.19}, "one-shot HSE06": {"top": {"ionisation_energy": 7.6, "electron_affinity": 2.2}, "bottom": {"ionisation_energy": 7.6, "electron_affinity": 2.19}, "gap": 5.4}}, "about_the_sites": "Coordinations are Hoppe's effective ones, with their weighted bond lengths, and charges are Bader's.", "with_the_dopants": {"in the top layer": {"search": "PET-MAD relaxed 572 starts, of which 0 left the phase, and r²SCAN+rVV10 relaxed 3. The others ended +0.08 and +0.29 eV from this one.", "r²SCAN+rVV10_change_in_the_bonds_far_from_them_A": 0.0, "that_change_in_each_layer_from_the_top_A": [0.08, 0.04, 0.01, 0.01, 0.0, 0.0], "solution_energy_eV_per_Nb": {"r²SCAN+rVV10": 0.072, "r²SCAN": 0.046, "PBEsol": 0.079, "LDA": 0.107, "one-shot HSE06": 0.064, "methods_agree_on_the_sign": "yes"}, "change_from_the_undoped_film_in_the_top's_vacuum_over_the_bottom's_eV": {"r²SCAN+rVV10": -0.22, "r²SCAN": -0.22, "PBEsol": -0.19, "LDA": -0.2}, "the_film's_own_edges_eV": {"r²SCAN+rVV10": {"top": {"ionisation_energy": 6.63, "electron_affinity": 3.2}, "bottom": {"ionisation_energy": 6.85, "electron_affinity": 3.42}, "gap": 3.43}, "one-shot HSE06": {"top": {"ionisation_energy": 7.38, "electron_affinity": 2.69}, "bottom": {"ionisation_energy": 7.6, "electron_affinity": 2.91}, "gap": 4.69}}, "r²SCAN+rVV10_sites": [{"what": "Nb", "depth_under_the_top_layer_A": 0.31, "coordination": 5.4, "bond_A": 2.012, "bader_charge_e": 2.69}, {"what": "N", "depth_under_the_top_layer_A": 2.17, "distances_to_those_before_A": [1.88], "as": "1 N on 4 cations at 2.13 Å, -1.54 e"}]}, "in the second layer": {"search": "PET-MAD relaxed 621 starts, of which 0 left the phase, and r²SCAN+rVV10 relaxed 3. The others ended +0.09 and +0.10 eV from this one.", "r²SCAN+rVV10_change_in_the_bonds_far_from_them_A": 0.01, "that_change_in_each_layer_from_the_top_A": [0.07, 0.09, 0.04, 0.02, 0.01, 0.0], "solution_energy_eV_per_Nb": {"r²SCAN+rVV10": 0.412, "r²SCAN": 0.389, "PBEsol": 0.398, "LDA": 0.413, "one-shot HSE06": 0.4, "methods_agree_on_the_sign": "yes"}, "change_from_the_undoped_film_in_the_top's_vacuum_over_the_bottom's_eV": {"r²SCAN+rVV10": 0.15, "r²SCAN": 0.15, "PBEsol": 0.14, "LDA": 0.14}, "the_film's_own_edges_eV": {"r²SCAN+rVV10": {"top": {"ionisation_energy": 6.87, "electron_affinity": 3.58}, "bottom": {"ionisation_energy": 6.72, "electron_affinity": 3.43}, "gap": 3.29}, "one-shot HSE06": {"top": {"ionisation_energy": 7.62, "electron_affinity": 3.06}, "bottom": {"ionisation_energy": 7.47, "electron_affinity": 2.91}, "gap": 4.56}}, "r²SCAN+rVV10_sites": [{"what": "Nb", "depth_under_the_top_layer_A": 3.02, "coordination": 6.7, "bond_A": 2.067, "bader_charge_e": 2.8}, {"what": "N", "depth_under_the_top_layer_A": 2.32, "distances_to_those_before_A": [2.02], "as": "1 N on 4 cations at 2.12 Å, -1.59 e"}]}, "in the middle": {"search": "PET-MAD relaxed 573 starts, of which 0 left the phase, and r²SCAN+rVV10 relaxed 3. Of PET-MAD's starts, 1 came from the forms that like dopants or hosts take. The others ended +0.07 and +0.07 eV from this one.", "r²SCAN+rVV10_change_in_the_bonds_far_from_them_A": 0.01, "that_change_in_each_layer_from_the_top_A": [0.01, 0.01, 0.04, 0.07, 0.03, 0.01], "solution_energy_eV_per_Nb": {"r²SCAN+rVV10": 0.566, "r²SCAN": 0.545, "PBEsol": 0.559, "LDA": 0.599, "one-shot HSE06": 0.577, "methods_agree_on_the_sign": "yes"}, "change_from_the_undoped_film_in_the_top's_vacuum_over_the_bottom's_eV": {"r²SCAN+rVV10": -0.06, "r²SCAN": -0.06, "PBEsol": -0.05, "LDA": -0.04}, "the_film's_own_edges_eV": {"r²SCAN+rVV10": {"top": {"ionisation_energy": 6.79, "electron_affinity": 3.42}, "bottom": {"ionisation_energy": 6.85, "electron_affinity": 3.47}, "gap": 3.37}, "one-shot HSE06": {"top": {"ionisation_energy": 7.54, "electron_affinity": 2.92}, "bottom": {"ionisation_energy": 7.6, "electron_affinity": 2.98}, "gap": 4.62}}, "r²SCAN+rVV10_sites": [{"what": "Nb", "depth_under_the_top_layer_A": 9.14, "coordination": 6.0, "bond_A": 2.048, "bader_charge_e": 2.76}, {"what": "N", "depth_under_the_top_layer_A": 10.23, "distances_to_those_before_A": [1.96], "as": "1 N on 4 cations at 2.15 Å, -1.59 e"}]}}, "r²SCAN+rVV10_structure_with_the_dopants_in_the_top_layer": {"cell_A": [[6.693, 0.0, 0.0], [3.221, 6.509, 0.0], [0.0, 0.0, 32.2]], "fractional_positions": {"O": "0.4813 0.8382 0.7826; 0.8622 0.9805 0.7685; 0.3861 0.4895 0.7612; 0.0985 0.1614 0.7529; 0.8301 0.5163 0.7462; 0.4992 0.1597 0.7238; 0.0485 0.6896 0.7168; 0.4102 0.8152 0.7053; 0.7913 0.2308 0.6858; 0.7081 0.8681 0.6673; 0.3964 0.5159 0.6519; 0.1160 0.8949 0.6406; 0.7997 0.5391 0.6255; 0.3578 0.0651 0.6186; 0.7175 0.1846 0.6080; 0.0971 0.5936 0.5869; 0.4552 0.7152 0.5754; 0.0146 0.2393 0.5688; 0.6966 0.8868 0.5551; 0.4197 0.2623 0.5417; 0.1023 0.9094 0.5281; 0.6615 0.4338 0.5217; 0.0180 0.5576 0.5101; 0.4033 0.9580 0.4893; 0.7593 0.0823 0.4778; 0.3184 0.6074 0.4713; 0.0007 0.2545 0.4579; 0.7241 0.6292 0.4440; 0.4065 0.2768 0.4309; 0.9655 0.8011 0.4240; 0.3222 0.9262 0.4124; 0.7038 0.3290 0.3917; 0.0658 0.4484 0.3805; 0.6216 0.9771 0.3736; 0.3070 0.6210 0.3607; 0.0280 0.9995 0.3468; 0.7145 0.6457 0.3332; 0.2688 0.1718 0.3260; 0.6273 0.2841 0.3142; 0.0179 0.6934 0.2948; 0.3693 0.8240 0.2841; 0.9236 0.3500 0.2776; 0.6002 0.9937 0.2542; 0.3326 0.3562 0.2454; 0.0324 0.0225 0.2346; 0.5662 0.5362 0.2310; 0.9448 0.6669 0.2174", "Hf": "0.2258 0.8292 0.7543; 0.7355 0.2760 0.7459; 0.6871 0.8353 0.7379; 0.5151 0.2010 0.6571; 0.0365 0.6551 0.6493; 0.4723 0.7555 0.6431; 0.9980 0.2038 0.6348; 0.8172 0.5757 0.5593; 0.3423 0.0226 0.5509; 0.7747 0.1259 0.5458; 0.2991 0.5740 0.5379; 0.1216 0.9428 0.4614; 0.6458 0.3904 0.4539; 0.0786 0.4937 0.4484; 0.6035 0.9406 0.4401; 0.4247 0.3109 0.3647; 0.9501 0.7597 0.3562; 0.3871 0.8569 0.3500; 0.9050 0.3133 0.3429; 0.2473 0.1286 0.2624; 0.7375 0.6781 0.2619; 0.6866 0.2375 0.2534; 0.2005 0.6807 0.2450", "Nb": "0.1705 0.3821 0.7330", "N": "0.1540 0.3425 0.6755"}}, "run_times": ["a crystal's r²SCAN+rVV10 relaxation in VASP, with steps from PET-MAD (12 atoms): 473 s on 16 vCPUs (AMD EPYC).", "a search of the faces with the learned potential PET-MAD, 2 runs (72 atoms): 205 to 261 s each on 16 vCPUs (AMD EPYC).", "a film's r²SCAN+rVV10 relaxation in VASP, with steps from PET-MAD, 10 runs (72 atoms): 724 to 1,841 s each on 16 vCPUs (AMD EPYC, Intel Xeon).", "a search of the dopants' sites with the learned potential PET-MAD, 12 runs (72 atoms): 162 to 345 s each on 32 vCPUs (AMD EPYC, Intel Xeon).", "a film's single points in VASP, in r²SCAN+rVV10, r²SCAN, PBEsol and the LDA, with Bader's charges by critic2, 4 runs (72 atoms): 1,076 to 1,408 s each on 16 vCPUs (AMD EPYC, Intel Xeon).", "a film's one-shot HSE06 single point in VASP, after one in r²SCAN+rVV10, 4 runs (72 atoms): 1,292 to 1,514 s each on 32 vCPUs (AMD EPYC, Intel Xeon).", "a crystal's single points in VASP, in r²SCAN+rVV10, r²SCAN, PBEsol and the LDA, with Bader's charges by critic2, 2 runs (12 atoms): 213 to 319 s each on 8 vCPUs (AMD EPYC).", "a crystal's one-shot HSE06 single point in VASP, after one in r²SCAN+rVV10, 3 runs (12 atoms): 135 to 283 s each on 8 vCPUs (AMD EPYC).", "a crystal's r²SCAN+rVV10 relaxation in VASP, with steps from PET-MAD (12 atoms): 574 s on 8 vCPUs (AMD EPYC).", "a crystal's single points in VASP, in r²SCAN+rVV10, r²SCAN, PBEsol and the LDA, with Bader's charges by critic2 (12 atoms): 176 s on 16 vCPUs (AMD EPYC).", "a search of the dopants' sites with the learned potential PET-MAD (72 atoms): 30 s on 8 vCPUs (AMD EPYC)."]}